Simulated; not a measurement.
{"subject": "γ-InSe with Cd on 2% of the In sites (3.4×10²⁰ cm⁻³)", "series": ["Dopants on 2% of the In sites of γ-InSe (3.4×10²⁰ cm⁻³)", "Cd on In in γ-InSe"], "host": {"name": "γ-InSe", "space_group": "R3m", "conventional_vectors_ang": {"a": [4.019, 0.0, 0.0], "b": [-2.01, 3.481, 0.0], "c": [0.0, 0.0, 25.252]}, "about": "Its lattice was relaxed beforehand in our DFT code, with r²SCAN+rVV10. It's the bulk layered crystal, and not a monolayer. Where the cell has several layers, only one holds a dopant.", "conduction_edge_at": "Z", "valence_edge_at": "Z"}, "cell": {"about": "One neutral dopant in a periodic cell with the undoped lattice, so the dopants form an ordered array, all of them substitutional, with no pairs, clusters or compensating defects. It doesn't show whether so much can be dissolved, or how much of it would be active in a real sample. In particular, one neutral dopant can't form a negative DX centre by taking another's electron.", "formula": "In49Se50Cd", "nearest_dopants_apart_ang": 14.3, "vectors_ang": [[-10.048, -5.801, 8.417], [-10.048, 5.801, -8.417], [0.0, -11.602, -8.417]]}, "structure": {"method": "r²SCAN+rVV10 in VASP 6.6.1 (our patched build), on a k-mesh of 3×3×3, through Γ, with our own optimiser. PBEsol first relaxed 12 starts with no symmetry in a cell of 64 atoms: the dopant on each of the 2 distinct sites, and on the best one or two, with its neighbours moved out or in, with a bond broken in either of two ways, and shaken. r²SCAN+rVV10 then relaxed the lowest few there, each with the symmetry that it nearly had, and the best once more with no symmetry and a bond stretched. The lowest, and up to three others that might be lower at this concentration, were then relaxed in this cell. A form with less symmetry is taken only if it's lower by about 0.03 eV. In r²SCAN+rVV10, a dopant whose valence differs from the replaced atom's began with a moment, and unless one is given lost it, or was lower without it. A hybrid's own relaxation, which wasn't run, might trap a carrier that this leaves free.", "site": "In 3a, beside 3 Se and 1 In (in its layer's upper half, along z)", "point_group": "3m", "keeps_the_site's_symmetry": true, "dopant's_move_ang": 0.08, "bonds_ang": ["Se 2.670", "Se 2.670", "Se 2.670", "In 2.748"], "the_replaced_atom's_bonds_ang": ["Se 2.645", "Se 2.645", "Se 2.645", "In 2.787"], "atoms_near_the_dopant_ang": ["Cd 0.000 0.000 0.000", "Se -2.051 -1.184 1.233", "Se 0.000 2.368 1.233", "Se 2.051 -1.184 1.233", "In 0.000 0.000 -2.748", "In -1.977 3.470 -0.063", "In 2.017 -3.447 -0.063", "In -2.017 -3.447 -0.063", "In -3.993 -0.023 -0.063", "In 1.977 3.470 -0.063", "In 3.993 -0.023 -0.063"], "other_forms": [{"energy_over_it_eV": 0.0, "site": "In 3a, beside 3 Se and 1 In (in its layer's lower half, along z)", "point_group": "3m", "keeps_the_site's_symmetry": true, "dopant's_move_ang": 0.08, "bonds_ang": ["Se 2.666", "Se 2.666", "Se 2.666", "In 2.747"]}], "notes": ["Another site or form lies close, and the other methods might prefer it."]}, "lattice_strain": {"method": "r²SCAN+rVV10 in VASP 6.6.1 (our patched build): the doped cell's stress, less the undoped cell's and corrected for the plane waves' cutoff and the forces left on its atoms, over the host's stiffness. This is the strain that would free the cell, to first order, averaged over the dopant's orientations. It includes the free carriers' own effect. The bands below are at the undoped lattice, and the gap's further change is the undoped host's under this strain, in r²SCAN+rVV10.", "known_error": "Against measured lattices, for 17 dopants in Si, Ge, diamond, GaAs, GaSb and two oxides, the median error in the strain over the dopants' density was 0.25 Å³, or 9%, with every sign right, which passed our check. In those oxides, Nb's in SrTiO₃ was 1% too large, and Sn's in In₂O₃ 37% too small. It has no layered host.", "mean_linear_strain_percent": -0.126, "by_axis_percent": {"across c": 0.209, "along c": -0.795}, "linear_strain_over_the_dopants'_density_ang3": -3.7, "gap's_further_change_eV": -0.075}, "bands": {"method": "Each method is a self-consistent run in VASP 6.6.1 (our patched build) on the structure above, with a Gaussian smearing of 0.08 eV and no spin–orbit coupling. Our own script unfolds its orbitals by projecting them on the host's Bloch states. A doped cell's band edge is where most of the weight of the host's edge state has gone, so the dopant's own states may lie in the gap beyond it. Where the dopant splits degenerate states, an edge or valley is the mean of those that fold onto one k-point of the cell. Changes are from the same cell with no dopant, and an edge's own shift is against the mean potential at the cores of the host's atoms beyond the dopant's neighbours. A share on an atom is that of the weight within all the atoms' spheres. Carriers count as free where over half of their orbital (or 35%, if that gives a whole number of them) lies on the host's few states nearest the edge, or nearly all on its nearest dozen, and the edge itself holds some. Two filled orbitals that share one such state evenly count as one. The plane waves reach 330 eV, with the PAW files Cd_GW, In_d_GW and Se_GW. The undoped host's Fermi surface for that many carriers comes from fine k-meshes of its primitive cell, in the same method, at 0 K, and gives the rigid bands' values. The unfolded band's shift and slope at 4 pairs of k-points then give the values with the dopant, and those with the same carriers in a uniform background in its place. Those points lie away from the array's Bragg planes, on HSE06's surface for the nearest of 0.5, 1, 2 or 3 carriers in the cell. An ordered array also slows an orbital just by mixing in the host's states that it folds nearby, as a random alloy wouldn't. So the slope is divided by that which the same mixture of up to 14 of the nearest would have in the rigid bands. The Fermi level and the edges keep the array's repulsion between those states, except among nearly level ones, whose mean is taken. The optical mass is ne²/ε₀ωp², with ωp unscreened, so a measured plasma edge lies lower by about √ε∞. It has no enhancement by phonons. None of these functionals has the carriers' dynamical screening, which narrows a real doped crystal's gap, and only the hybrid has part of their exchange. The absorption edge is the lowest vertical transition that the carriers don't block, whether or not it's allowed, with no excitons or band tails. The band that holds no carriers is taken to shift as its edge does. The array folds host states near the valence edge onto each other, and the dopant's self-consistent potential mixes them. The scattering potential is the root-mean-square matrix element between those that first become nearly level, about 0.27 eV from the edge and 0.62 Å⁻¹ apart, times the cell's volume. Where a second band is nearly level at the same wavevector, the mean includes the element with it too, which may be zero by symmetry. In the Born approximation the rate of scattering between them goes as its square. It isn't a mobility, and says nothing of scattering between other states. It's left out where the dopant mixes them strongly with further levels.", "known_error": "The masses missed our check against measured plasma energies: for 10 pairs of host and dopant, HSE06's median error was 32%, and the meta-GGAs' 19 to 34%. In HSE06, Mo in In₂O₃ got no mass, and counts as a miss. P in Ge was within 1%, Sn in In₂O₃ about 10% too light, C in GaAs 45% too heavy, and Nb in SrTiO₃ 65% too light. Two labs' masses for Al in ZnO themselves differ by a factor of 1.8. The rise of the absorption edge, or of the Fermi level over the valence edge, missed our check: for 10 donors in oxides and GaN, HSE06's was always above the measured one, by a median of 0.24 eV, or 82%, and the meta-GGAs' by 0.23 to 0.29 eV. It had the right order in 39 of the 41 pairs of one lab's samples that differ by over 0.05 eV. The gap's narrowing by carriers missed our check: for Si in β-Ga₂O₃ and Zn in GaAs, HSE06 gave only about 12% of that inferred from measurements, and the meta-GGAs about 5%. In our tests on F in ZnO and Al in Si, a cutoff of 620 eV with finer grids moved the meta-GGAs' change of gap, Fermi level and mass by at most 1%. For Al in 54 atoms of Si, a finer k-mesh moved HSE06's by 3%, 1% and under 1%. The array's shape matters. For 147 dopants in two shapes of cell, scaled to one concentration, r²SCAN's change of gap differed by a median of 0.012 eV (28% of it), and for one in ten by over 0.04 eV, or more than its own size. Between two shapes of cell, for 120 donors and acceptors in r²SCAN, the dopant's effect on the Fermi level differed by a median of 0.006 eV (2% of its depth), and for one in ten by over 0.04 eV (9%). Its effect on the mass differed by under 4% of the mass for nine in ten. ", "r²SCAN, a meta-GGA": {"k_mesh": "3×3×3, through Γ", "spin": "It was run without spin.", "outcome": "Each dopant gives 1 free hole to the host's valence band, or 3.4×10²⁰ cm⁻³.", "undoped_gap_eV": 0.812, "gap_change_eV": -0.009, "conduction_edge": {"shift_eV": 0.04, "weight_kept_percent": 99, "on_the_dopant_percent": 0.5}, "valence_edge": {"shift_eV": 0.049, "weight_kept_percent": 97, "on_the_dopant_percent": 1.3}, "free_holes": {"with_the_dopant": {"fermi_level_below_the_valence_edge_eV": 0.226, "fermi_level_below_the_conduction_edge_eV": 1.028, "absorption_edge's_rise_eV": 0.433, "optical_mass_in_electron_masses": 0.494, "unscreened_plasma_energy_eV": 0.973}, "undoped_in_a_uniform_background": {"gap_change_eV": 0.011, "fermi_level_below_the_valence_edge_eV": 0.239, "absorption_edge's_rise_eV": 0.466, "optical_mass_in_electron_masses": 0.488, "unscreened_plasma_energy_eV": 0.979}, "undoped_with_rigid_bands": {"fermi_level_below_the_valence_edge_eV": 0.239, "absorption_edge's_rise_eV": 0.456, "optical_mass_in_electron_masses": 0.486, "optical_mass_by_axis": {"across c": 1.41, "along c": 0.211}, "unscreened_plasma_energy_eV": 0.981, "states_at_the_fermi_level_per_eV_cm3": 2.4e+21}, "rigid_bands'_change_with_spin_orbit_coupling": {"fermi_level's_depth_eV": 0.012, "optical_mass_percent": 1}}, "band_at_the_fermi_surface": {"slope_over_the_undoped_band's": 0.98, "at_each_pair_of_k_points": [0.98, 0.98, 0.98, 0.99], "with_only_the_seven_nearest_put_down_to_the_array": 0.97, "with_the_array's_own_slowing": 0.9, "weight_kept_percent": 90, "on_the_dopant_percent": 2.4, "mostly_in_its_shell": "p", "on_the_replaced_atom_when_undoped_percent": 0.6}, "scattering_potential_for_holes_eV_ang3": 100.0}, "TASK, a meta-GGA made for band gaps": {"k_mesh": "3×3×3, through Γ", "spin": "It was run without spin.", "outcome": "Each dopant gives 1 free hole to the host's valence band, or 3.4×10²⁰ cm⁻³.", "undoped_gap_eV": 1.487, "gap_change_eV": -0.015, "conduction_edge": {"shift_eV": 0.04, "weight_kept_percent": 99, "on_the_dopant_percent": 0.4}, "valence_edge": {"shift_eV": 0.055, "weight_kept_percent": 96, "on_the_dopant_percent": 1.5}, "free_holes": {"with_the_dopant": {"fermi_level_below_the_valence_edge_eV": 0.232, "fermi_level_below_the_conduction_edge_eV": 1.704, "absorption_edge's_rise_eV": 0.426, "optical_mass_in_electron_masses": 0.536, "unscreened_plasma_energy_eV": 0.934}, "undoped_in_a_uniform_background": {"gap_change_eV": 0.011, "fermi_level_below_the_valence_edge_eV": 0.248, "absorption_edge's_rise_eV": 0.469, "optical_mass_in_electron_masses": 0.526, "unscreened_plasma_energy_eV": 0.943}, "undoped_with_rigid_bands": {"fermi_level_below_the_valence_edge_eV": 0.248, "absorption_edge's_rise_eV": 0.458, "optical_mass_in_electron_masses": 0.524, "optical_mass_by_axis": {"across c": 1.33, "along c": 0.237}, "unscreened_plasma_energy_eV": 0.945, "states_at_the_fermi_level_per_eV_cm3": 2.3e+21}}, "band_at_the_fermi_surface": {"slope_over_the_undoped_band's": 0.98, "at_each_pair_of_k_points": [0.96, 0.97, 0.98, 0.99], "with_only_the_seven_nearest_put_down_to_the_array": 0.97, "with_the_array's_own_slowing": 0.88, "weight_kept_percent": 88, "on_the_dopant_percent": 2.8, "mostly_in_its_shell": "p", "on_the_replaced_atom_when_undoped_percent": 0.5}, "scattering_potential_for_holes_eV_ang3": 120.0}, "LAK, a meta-GGA made for gaps and bonding": {"k_mesh": "3×3×3, through Γ", "spin": "It was run without spin.", "outcome": "Each dopant gives 1 free hole to the host's valence band, or 3.4×10²⁰ cm⁻³.", "undoped_gap_eV": 1.152, "gap_change_eV": -0.014, "conduction_edge": {"shift_eV": 0.04, "weight_kept_percent": 99, "on_the_dopant_percent": 0.5}, "valence_edge": {"shift_eV": 0.054, "weight_kept_percent": 97, "on_the_dopant_percent": 1.5}, "free_holes": {"with_the_dopant": {"fermi_level_below_the_valence_edge_eV": 0.222, "fermi_level_below_the_conduction_edge_eV": 1.36, "absorption_edge's_rise_eV": 0.417, "optical_mass_in_electron_masses": 0.513, "unscreened_plasma_energy_eV": 0.955}, "undoped_in_a_uniform_background": {"gap_change_eV": 0.007, "fermi_level_below_the_valence_edge_eV": 0.237, "absorption_edge's_rise_eV": 0.453, "optical_mass_in_electron_masses": 0.504, "unscreened_plasma_energy_eV": 0.964}, "undoped_with_rigid_bands": {"fermi_level_below_the_valence_edge_eV": 0.237, "absorption_edge's_rise_eV": 0.446, "optical_mass_in_electron_masses": 0.503, "optical_mass_by_axis": {"across c": 1.44, "along c": 0.219}, "unscreened_plasma_energy_eV": 0.965, "states_at_the_fermi_level_per_eV_cm3": 2.4e+21}}, "band_at_the_fermi_surface": {"slope_over_the_undoped_band's": 0.98, "at_each_pair_of_k_points": [0.97, 0.98, 0.98, 0.99], "with_only_the_seven_nearest_put_down_to_the_array": 0.97, "with_the_array's_own_slowing": 0.89, "weight_kept_percent": 88, "on_the_dopant_percent": 2.7, "mostly_in_its_shell": "p", "on_the_replaced_atom_when_undoped_percent": 0.6}, "scattering_potential_for_holes_eV_ang3": 110.0}, "no_result": {"HSE06": "It wasn't run in this cell."}, "agreement": "The methods agree on the number of free carriers. At the undoped lattice the gap changes by no more than 0.01 eV in r²SCAN, and narrows in TASK and LAK. Against the rigid bands', the optical mass changes by no more than 8% in r²SCAN, TASK and LAK."}, "run_times": ["PBEsol relaxation of a doped cell in VASP, 12 runs (64 atoms): 318 to 672 s each on 8 vCPUs (AMD EPYC, Intel Xeon).", "r²SCAN+rVV10 relaxation of a doped cell in VASP, 5 runs (64 to 100 atoms): 1,181 to 5,403 s each on 32 vCPUs (AMD EPYC, Intel Xeon).", "r²SCAN bands of the doped cell in VASP (100 atoms): 3,148 s on 32 vCPUs (AMD EPYC).", "r²SCAN bands of the undoped cell in VASP (100 atoms): 2,318 s on 32 vCPUs (AMD EPYC).", "r²SCAN bands of the undoped cell with carriers in a uniform background in VASP (100 atoms): 2,291 s on 32 vCPUs (Intel Xeon).", "TASK bands of the doped cell in VASP (100 atoms): 3,037 s on 32 vCPUs (AMD EPYC).", "TASK bands of the undoped cell in VASP (100 atoms): 2,125 s on 32 vCPUs (AMD EPYC).", "TASK bands of the undoped cell with carriers in a uniform background in VASP (100 atoms): 2,503 s on 32 vCPUs (AMD EPYC).", "LAK bands of the doped cell in VASP (100 atoms): 2,405 s on 32 vCPUs (AMD EPYC).", "LAK bands of the undoped cell in VASP (100 atoms): 1,933 s on 32 vCPUs (AMD EPYC).", "LAK bands of the undoped cell with carriers in a uniform background in VASP (100 atoms): 2,733 s on 32 vCPUs (Intel Xeon).", "r²SCAN+rVV10 stress of the doped cell in VASP (100 atoms): 2,493 s on 32 vCPUs (AMD EPYC).", "r²SCAN+rVV10 stress of the undoped cell in VASP (100 atoms): 3,310 s on 32 vCPUs (Intel Xeon)."]}